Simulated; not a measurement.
{"formula": "LiLaTe2", "space_group": "Pmmn", "property": "relaxed structure and formation energy", "method": {"name": "r²SCAN+rVV10", "program": "dft"}, "notes": ["A learned potential took the relaxation's first steps, and DFT finished it. No distortion of lower symmetry was looked for, except any that an order of spins or orbitals brings, so the crystal may be unstable against one.", "The values with spin–orbit coupling rest on a further run, with no atom moved. All the others leave it out.", "The hull is built from a list of measured and predicted phases of these elements, in the same method. Most of those were relaxed by a learned potential and then loosely by DFT, which in a few left the potential's cell as it was.", "A label such as Te1 counts that element's sites, in the structure's order.", "The formation energy is relative to bcc Li, double hcp La and trigonal Te.", "Without spin–orbit coupling, a narrow gap in r²SCAN+rVV10 of a compound of Sb, Te, Hg or Tl can be too wide as well as too narrow."], "structure": {"origin_choice": 2, "cell": {"a": 4.32, "b": 4.721, "c": 12.139}, "sites": [["Li", "2a", 0.25, 0.25, 0.014], ["La", "2a", 0.25, 0.25, 0.6707], ["Te", "2a", 0.25, 0.25, 0.3978], ["Te", "2b", 0.25, 0.75, 0.1306]], "relaxed_in": "r²SCAN+rVV10", "before_relaxation": {"source": "a calculated one from the Alexandria database", "space_group": "Pmmn", "origin_choice": 2, "cell": {"a": 4.335, "b": 4.754, "c": 12.183}, "sites": [["Li", "2a", 0.25, 0.25, 0.0139], ["La", "2a", 0.25, 0.25, 0.6703], ["Te", "2a", 0.25, 0.25, 0.3977], ["Te", "2b", 0.25, 0.75, 0.1314]]}}, "values": {"formation_energy_eV_per_atom": -1.596, "energy_above_hull_meV_per_atom": 24, "cohesive_energy_eV_per_atom": 4.31, "band_gap_eV": 0.96, "gap_is_direct": false, "least_direct_gap_eV": 1.12, "density_g_per_cm3": 5.38, "volume_Å3_per_atom": 30.95, "magnetic_order": "none", "formation_energy_with_spin_orbit_eV_per_atom": -1.59, "band_gap_with_spin_orbit_eV": 0.91, "least_direct_gap_with_spin_orbit_eV": 0.98, "dimensions_of_bonding": 3, "is_polar": false, "nearest_neighbours_Å": {"Li–Te": 2.75, "La–Te": 3.24}, "neighbours": {"Li": "4 Te (2 at 2.75 and 2 at 2.78 Å) [LiTe₄ tetrahedron, angles 102 to 118°]", "La": "7 Te (2 at 3.24 and 5 at 3.31 Å)", "Te1": "5 La at 3.31 Å", "Te2": "4 Li (2 at 2.75 and 2 at 2.78 Å) and 2 La at 3.24 Å"}, "shortest_distances_of_other_pairs_Å": {"Li–Li": 3.22}, "lowest_mixture_of_other_formulas": [{"formula": "La2Te3", "space_group": "Pnma", "share_of_atoms": 0.625, "formation_energy_eV_per_atom": -1.885, "structure_is_by_analogy": true}, {"formula": "Li2Te", "space_group": "Fm-3m", "share_of_atoms": 0.375, "formation_energy_eV_per_atom": -1.178, "structure_is_from": "the Materials Project"}], "energy_above_that_mixture_meV_per_atom": 24}, "notes_on_the_results": {"notes": ["Through its 4 Te, Li shares edges with 4 Li and 1 La, and corners with 4 Li (Li–Te–Li 102 to 118°) and 6 La. Through its 7 Te, La shares faces with 2 La, edges with 1 Li and 6 La, and corners with 6 Li and 4 La.", "Another structure of this formula, one built by analogy with a form of KLaTe₂, in space group R-3m, lies 9 meV per atom above the crystal.", "The relaxed crystal is itself among the listed phases, one from Alexandria.", "No moments survive from a start with parallel spins.", "The band gap is indirect, from a point near k = (0.2, 0.12, 0.5) to the zone-boundary point k = (0, 0, 0.5). The least direct gap lies at the zone-boundary point k = (0, 0, 0.5). Here k is in the reciprocal axes of the conventional cell."], "on_the_method": {"known_error": "On compounds with a large volume per atom in our tests, it missed measured formation enthalpies by 0.06 eV per atom and volumes by 1.7% on average. Its competing phases and elements may have used any of our builds. Put on one zero, their energies agreed within 0.13 meV per atom in nine of ten, but about one magnetic run in fifty ended in another state."}}, "run_times": {"relaxation_and_ground_state": ["The learned potential PET-MAD, first guess at the structure, which DFT may not use (8 atoms): 12 s on 4 vCPUs (AMD EPYC).", "r²SCAN+rVV10 single point, 3 runs (8 atoms): from 11 s (40 k-points, spin-polarised) to 15 s (168 k-points) on 4 vCPUs (Intel Xeon), summing to 39 s.", "r²SCAN+rVV10 relaxation (8 atoms, 40 k-points, 6 steps): 26 s on 4 vCPUs (Intel Xeon).", "r²SCAN+rVV10 single point with band energies (8 atoms, 100 k-points, bands at 121 k-points): 6 s on 16 vCPUs (Intel Xeon).", "r²SCAN+rVV10 single point with band energies, 2 runs (8 atoms, 100 k-points): 13 s (bands at 20 k-points) and 33 s (bands at 38 k-points) on 4 vCPUs (Intel Xeon).", "r²SCAN+rVV10+SOC single point with band energies (8 atoms, 50 k-points, bands at 12 k-points): 6 s on 16 vCPUs (AMD EPYC).", "Together these used 11 vCPU-minutes."]}}